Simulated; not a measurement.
{"formula": "CoNiRhIr", "space_group": "R3m", "property": "magnetic ground state among collinear orders", "method": {"name": "r²SCAN", "program": "dft", "known_error": "On metals of V to Ni other than oxides and halides in our tests, it told rightly whether a magnet has a net moment or is an antiferromagnet in 82 of 96, made strong magnets' net moments 14% too large on average, and gave moments to 13 of 22 that have no magnetic order. Its competing phases and elements may have used any of our builds. Put on one zero, their energies agreed within 0.13 meV per atom in nine of ten, but about one magnetic run in fifty ended in another state."}, "notes": ["The moments are spins alone, and a site's is that within a sphere whose radius is about 0.4 of its atom's shortest bond.", "The values with spin–orbit coupling rest on a further run, with no atom moved and the spins started along c. All the others leave it out.", "r²SCAN puts the magnetic metals Cr, Fe and Co too low in energy beside many of their compounds, so one that has been made can seem unstable, most of all where that element is among its competing phases.", "Plain r²SCAN's moments in the antiferromagnetic metals that we tested were about right where the measured ones are large, but 1 to 2 μB too high where those are about 2 μB or less. Plain r²SCAN also gives moments, small or large, to many metals that have no magnetic order."], "caution": "Some of these results are doubtful; see the notes after them.", "structure": {"cell": {"a": 2.642, "c": 25.021}, "sites": [["Co", "3a", 0, 0, 0], ["Ni", "3a", 0, 0, 0.2566], ["Rh", "3a", 0, 0, 0.84], ["Ir", "3a", 0, 0, 0.416]], "relaxed_in": "r²SCAN", "starting_structure": "a calculated one from the Alexandria database"}, "values": {"magnetic_order": "antiferromagnetic", "kind_of_order_is_decided_in_this_method": true, "net_moment_μB_per_formula_unit": 0.0, "site_moments_μB": {"Co": [2.11, -2.11], "Ni": [0.96, -0.96], "Rh": [0.46, -0.46], "Ir": [0.25, -0.25]}, "with_spin_orbit": {"sizes_of_spin_moments_μB": {"Co": 2.1, "Ni": 0.96, "Rh": 0.39, "Ir": 0.24}}, "without_it_on_the_same_k_points": {"sizes_of_spin_moments_μB": {"Co": 2.11, "Ni": 0.96, "Rh": 0.39, "Ir": 0.26}}, "list_of_orders": [{"order": "the ground state's order (spins opposed in none of the Co–Ni pairs at 2.45 Å, none at 3.60 Å and all at 6.45 Å)", "energy_meV_per_magnetic_atom": -35}, {"order": "parallel spins", "energy_meV_per_magnetic_atom": 0}, {"order": "spins opposed in 1/6 of the Co–Ni pairs at 2.45 Å, half at 3.60 Å and none at 6.45 Å (0.5 to 0.9 μB on Ni)", "energy_meV_per_magnetic_atom": 69}, {"order": "spins opposed in 1/3 of the Co–Ni pairs at 2.45 Å, all at 3.60 Å and none at 6.45 Å (0.6 μB on Ni)", "energy_meV_per_magnetic_atom": 136}]}, "ground_state": {"method": "r²SCAN", "program": "dft", "energy_above_hull_meV_per_atom": 77}, "notes_on_the_results": {"notes": ["By their coarse meshes of k-points, the list's energies can be several meV off.", "Spins are parallel out to 6.40 Å, and opposed in all of the Co–Ni pairs at 6.42 Å and in none at 6.92 Å. The spins form (001) layers 1.9 to 6.4 Å apart, two up and two down.", "This is the lowest state found from 11 collinear starts. The list's distances and energies, per Co or Ni atom, are from rougher runs with fewer k-points, on the structure relaxed from parallel spins. With the two compared states relaxed and with the full k-points, this state lies 38 meV per Co or Ni atom below parallel spins. The list leaves out further states, from +140 up."]}}